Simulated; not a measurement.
{"formula": "LaInS3", "space_group": "Pnma", "property": "point defect", "of": {"defect": "Cr on In's site"}, "method": {"name": "r²SCAN supercell at one k-point, searched from several starting structures in PBEsol, corrected for its size, and set against HSE06's band edges", "program": "VASP 6.6.1, with our DFT code for the band edges and the permittivity, and pydefect 0.10.1 for the correction", "known_error": "Twenty-nine levels of Ti to Cu, nearly all in tetrahedral semiconductors, were 0.2 eV from measured ones on average, but both in gaps of over 3.5 eV were 0.8 too high; formation energies were 0.5 eV off for Schottky and Frenkel pairs, nearly all in halides, and a like calculation of neutral oxygen vacancies was 0.8 eV off."}, "notes": ["Charges from +3 to −1 were calculated, in a supercell of 80 atoms whose images lie 11.4 Å apart. There, at one mean-value k-point, away from Γ, VASP relaxed 30 defect structures with PBEsol, and then, with r²SCAN, the best at each charge that the defect held. A relaxation stops, often at its first step in the second functional, once it is predicted to gain under 4 meV more in the first or 8 meV in the second, and that gain is counted. One that runs out of steps may have up to 50 meV left. The size correction (after Kumagai and Oba) uses a static permittivity of 24 to 25 by axis.", "Only the nearest neighbours are listed, so longer bonds may be left out.", "The remaining notes are on the crystal's structure and ground state.", "The gap in r²SCAN is typically 20 to 30% too narrow, by our tests."], "caution": "Some of these results are doubtful; see the notes after them.", "values": {"host_band_gap_eV": 1.79, "stable_charges": [2, 0], "transition_levels": [{"charges": "+2/0", "above_valence_band_eV": 0.6, "below_conduction_band_eV": 1.19}], "formation_energy_with_fermi_level_at_valence_band_top_eV": {"+2": -1.1, "+1": -0.19, "0": 0.1, "-1": 1.94}, "formation_energy_with_fermi_level_in_mid_gap_eV": 0.1, "growth_for_these_energies": {"favours_the_defect": "most", "chemical_potentials_from_elements_at_0_K_eV": {"Cr": -2.33, "In": -1.58}, "in_equilibrium_with": ["the phases into which the crystal would decompose, in its place", "solid La₃In₅S₁₂ from Alexandria", "solid La₃InS₆ from the Materials Project", "solid LaCrS₃ from the Materials Project"]}, "unpaired_electrons": {"+2": 3, "0": 3}}, "structure": {"cell": {"a": 8.061, "b": 4.034, "c": 13.656}, "sites": [["La", "4c", 0.0942, 0.25, 0.1692], ["In", "4c", 0.3387, 0.25, 0.9414], ["S", "4c", 0.1824, 0.25, 0.783], ["S", "4c", 0.3491, 0.25, 0.5118], ["S", "4c", 0.4756, 0.25, 0.1151]], "relaxed_in": "r²SCAN", "starting_structure": "a calculated one from the Open Quantum Materials Database"}, "ground_state": {"method": "r²SCAN", "program": "our DFT code", "energy_above_hull_meV_per_atom": 20, "magnetic_order": "none"}, "notes_on_the_results": {"notes": ["Aligned by the mean electrostatic potential, HSE06's valence-band top lies 0.33 eV below r²SCAN's, and its conduction-band bottom 0.12 eV above r²SCAN's, whose gap is 1.34 eV with the supercell's settings. Unless it is said below, a deep level stays put while those edges move, so its depth changes by that edge's shift.", "The level (+2/0) takes more than one electron at once (negative U), and there the charge +1 lies 0.31 eV higher. No negative state was found to be stable in the gap (though the crossing (0/−1) lies only 0.05 eV inside the conduction band).", "At a charge of +2, with three unpaired electrons and 91% of the atoms' spin on one Cr, it has 6 S at 2.40 to 2.51 Å, where In had 6 S at 2.50 to 2.70 Å, and two S have formed a bond of 2.09 Å. At a charge of 0, with three unpaired electrons and 90% of the atoms' spin on one Cr, it has 6 S at 2.40 to 2.53 Å, where In had 6 S at 2.50 to 2.70 Å.", "These energies put the crystal 20 meV per atom above its competing phases of other formulas, which is within the functional's error, so it is taken as level with them, which narrows the chemical potentials' range or fixes them.", "At a charge of +1 the defect can capture a hole from the valence-band top, which frees 0.91 eV. Its luminescence isn't settled, since with the atoms held the charge of +2 didn't stay on the defect, so these numbers are only for information. The atoms then move, by 7.9 amu^½ Å in mass-weighted distance, and give 0.87 eV to phonons, so the emission peaks at 0.03 eV. By the forces that set off that motion, the phonons' mean energy is 5 meV, and so the Huang–Rhys factor is 165. That makes the band 0.16 eV wide at half its height in the cold, and 0.50 eV at 300 K. The two states' parabolas cross 0.00 eV up, which is the classical barrier to capture without light. Any error in HSE06's gap passes into these energies. This capture is at the level (+2/+1), 0.91 eV above the valence-band top and 0.88 eV below the conduction-band bottom. That isn't among the levels above, since the state at a charge of +1 misses being stable by 0.31 eV where it comes nearest. In that state, with two unpaired electrons and 75% of the atoms' spin on one Cr, it has 6 S at 2.41 to 2.50 Å, where In had 6 S at 2.50 to 2.70 Å.", "At a charge of −1 at least one starting structure didn't settle, or rearranged the whole cell, and is left out. Where Cr has a partly filled d or f shell, its levels are less sure, since r²SCAN misplaces such a shell. Much of the conduction-band bottom lies on La, whose 4f levels r²SCAN misplaces, so the defect's levels are less sure than usual.", "With the Fermi level at the valence-band top, the formation energy is 0.69 eV at a charge of +3. By these runs that charge is never stable, and in a larger cell the defect may not keep it.", "With the Fermi level less than 0.55 eV above the valence-band top its energy is below zero, so it would form until it had pushed the Fermi level back."]}, "run_times": {"this_property": ["Our DFT code, r²SCAN single point (20 atoms, 24 k-points): 8 s on 4 vCPUs (AMD EPYC 9R45).", "Our DFT code, HSE06 single point with band energies (20 atoms, 32 k-points, bands at 2 k-points): 3.7 min on 32 vCPUs (Intel Xeon).", "Our DFT code, r²SCAN single point with band energies (20 atoms, 48 k-points, bands at 4 k-points): 32 s on 4 vCPUs (Intel Xeon Platinum 8488C).", "Our DFT code, r²SCAN DFPT Γ-point phonons, permittivity and Born charges with their ground state (20 atoms, 36 k-points, further k-points of its own for the field's response): 98 s on 16 vCPUs (AMD EPYC).", "pydefect, finite-size charge corrections, 34 runs: 2 to 3 s each on 4 vCPUs, summing to 84 s.", "Its runs, timed or not, include those on the perfect crystal, and any on an element, but not those behind its hull of competing phases."]}}